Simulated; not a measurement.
{"material": "amorphous Pb₄₅Nb₂₇Hf₂₀Bi₈ oxide", "nominal_atomic_percent": {"Bi": 3.02, "Hf": 7.56, "Nb": 10.21, "O": 62.19, "Pb": 17.01}, "how_its_cells_were_made": "The learned potential PET-MAD-S 1.6 cooled 6 melts of about 100 atoms (starting temperature 3800 to 4500 K) at 84 to 99 K/ps, with its pressure corrected to DFT's, to 45% of their starting temperature, and then to 300 K in a few ps. VASP, in r²SCAN+rVV10 without spin, then relaxed each glass's atoms and volume at 0 K. Springs kept the hot anions from pairing. So fast a quench leaves more disorder than a real glass has, and the composition may really crystallise or unmix.", "cell": "Number 6 of 6. One cell's values scatter about the glass's.", "atoms_in_the_cell": {"Bi": 3, "Hf": 8, "Nb": 11, "O": 65, "Pb": 17}, "structure": {"method": "A learned potential's quench, last relaxed in r²SCAN+rVV10 by our DFT code.", "cubic_cell_side_angstrom": 11.834, "positions_angstrom": {"Bi": [[1.3, 5.37, 8.15], [3.46, 10.43, 4.52], [4.49, 4.06, 6.26]], "Hf": [[9.99, 1.18, 0.84], [10.88, 3.34, 10.25], [1.73, 3.1, 0.32], [7.81, 10.82, 1.69], [1.58, 0.11, 1.9], [6.74, 8.5, 11.4], [5.29, 7.88, 2.46], [11.71, 3.03, 2.63]], "Nb": [[1.17, 11.39, 10.58], [2.88, 7.13, 5.27], [4.46, 5.42, 11.53], [11.06, 3.95, 5.69], [9.97, 0.35, 9.44], [10.01, 6.5, 9.73], [8.93, 7.68, 2.38], [4.73, 10.84, 0.82], [5.14, 0.56, 6.62], [7.87, 5.5, 0.16], [7.19, 9.86, 4.6]], "O": [[1.76, 11.68, 3.99], [10.82, 4.91, 8.95], [3.34, 4.63, 8.0], [4.58, 0.85, 4.53], [6.57, 1.78, 6.02], [10.26, 5.5, 6.22], [10.64, 7.84, 1.78], [1.11, 3.63, 10.32], [8.39, 9.27, 5.85], [9.08, 5.6, 1.61], [9.73, 2.42, 2.61], [0.98, 4.54, 1.61], [3.64, 7.9, 3.55], [11.53, 7.14, 10.48], [6.85, 4.04, 0.62], [8.93, 0.52, 7.91], [3.58, 3.82, 0.35], [6.57, 10.61, 0.02], [6.04, 10.71, 5.84], [8.97, 6.83, 4.06], [5.99, 9.95, 2.55], [0.04, 2.34, 4.56], [11.14, 2.01, 8.82], [2.6, 5.51, 4.13], [6.12, 5.24, 4.06], [11.35, 2.81, 0.46], [6.29, 8.19, 4.29], [6.2, 4.58, 7.27], [11.26, 0.26, 11.18], [5.67, 11.8, 8.33], [1.69, 9.63, 10.03], [8.99, 10.73, 10.11], [1.37, 6.52, 6.34], [7.64, 11.65, 3.7], [7.96, 1.0, 1.1], [0.7, 3.75, 6.88], [2.29, 8.89, 5.55], [3.44, 11.48, 6.52], [3.24, 6.46, 10.66], [7.11, 7.11, 1.61], [5.13, 4.38, 10.09], [11.22, 4.67, 3.83], [3.87, 11.03, 11.04], [3.28, 10.72, 2.05], [4.17, 2.16, 7.28], [8.61, 9.4, 3.19], [9.67, 7.47, 8.21], [6.16, 8.92, 9.58], [9.19, 4.73, 10.8], [9.57, 2.8, 5.81], [11.61, 11.21, 8.93], [11.56, 0.82, 2.28], [4.39, 6.66, 6.23], [8.38, 9.04, 0.73], [4.52, 6.11, 1.56], [1.06, 10.51, 0.58], [6.17, 6.42, 11.21], [2.18, 0.52, 9.23], [8.51, 7.17, 10.83], [4.91, 8.69, 0.59], [1.86, 2.22, 2.34], [9.78, 11.09, 1.38], [5.26, 0.76, 1.32], [1.91, 1.06, 0.03], [9.35, 1.84, 10.69]], "Pb": [[10.44, 9.51, 11.72], [0.82, 0.83, 7.5], [2.39, 1.88, 4.69], [8.4, 4.44, 3.48], [8.0, 2.68, 7.48], [6.54, 1.81, 11.51], [4.25, 4.43, 2.96], [10.39, 7.76, 6.04], [10.16, 0.71, 4.26], [5.26, 6.22, 8.63], [4.02, 10.12, 8.95], [1.68, 8.1, 11.61], [6.94, 6.54, 5.67], [7.59, 10.19, 8.2], [3.65, 2.61, 9.43], [0.72, 6.32, 2.86], [6.33, 1.64, 3.5]]}}, "density": {"method": "The volume that VASP's r²SCAN+rVV10 gave after the learned potential's quench.", "known_error": "It was 4% from the measured density (root mean square) in 45 oxide glasses and dense films.", "g_per_cm3": 7.65}, "thermal_conductivity": {"method": "Calculated by the harmonic theory of Allen and Feldman, in r²SCAN+rVV10 without spin, by our plane-wave PAW DFT code. That relaxed the cell's atoms again at its volume, to 0.003 eV/Å, and found its force constants by perturbation theory, at 500 eV and Γ. They were interpolated to 4×4×4 wavevectors, with the long-ranged forces of the Born charges. A mode's diffusivity sums its couplings to the others by the heat flux, and we gave that sum's delta function a Gaussian's standard deviation of 0.85 meV, which is four spacings of the lower half of the modes. The modes have Bose–Einstein statistics, and the structure is frozen at every temperature. Anharmonicity, the long free paths of sound waves, any electrons' heat and a film's interfaces are left out.", "known_error": "It usually reads low, and it failed its check on films. For about 55 bulk oxide glasses at room temperature, it gave a median 0.8 of the measured value, and 0.65 to 1.1 for eight in ten. About a quarter of those were measured as diffusivities, which we multiplied by our own heat capacities. For 19 oxide and nitride films the median was 0.8 too, but that range was 0.5 to 1.6, and it predicted the changes between one laboratory's films no better than assuming none. In–Zn and In–Ga–Zn oxides read 0.45 to 0.75, and no oxide of Hf or Zr could be checked. Other temperatures are nearly unchecked, and the cold values can be much lower still, as Si₃N₄'s was at 100 K.", "at_300_k_w_per_m_k": 0.498, "along_x_y_and_z_at_300_k_w_per_m_k": [0.498, 0.503, 0.493], "by_temperature_w_per_m_k": {"100 K": 0.254, "150 K": 0.343, "200 K": 0.411, "250 K": 0.462, "300 K": 0.498, "400 K": 0.544, "500 K": 0.569, "600 K": 0.584}}, "dielectric_response": {"method": "Perturbation theory in r²SCAN+rVV10 by our DFT code, on a shifted 2×2×2 mesh, with the ions' part from the harmonic modes at Γ. One soft mode can dominate that part in a cell.", "known_error": "These weren't themselves checked against measurements. In 356 oxide cells both constants were a median 2% above those of a method in VASP, whose static constant erred by about 25% against measured oxides. That one was 1.6 to 1.8 times too high for five of nine films with much La or Zr, and only 0.4 to 0.6 of the four highest measured constants, those of Nb₂O₅, SrTa₂O₆, LaLuO₃ and a bismuth borate.", "electronic_dielectric_constant": 4.88, "static_dielectric_constant": 27.0, "mean_born_charges_e": {"Bi": 4.16, "Hf": 4.9, "Nb": 5.64, "O": -2.58, "Pb": 3.19}}, "run_times": ["r²SCAN+rVV10 relaxation, perturbation theory with a field and Allen–Feldman sums in our DFT code (104 atoms): 1,249 s on 16 vCPUs (AMD EPYC)."]}